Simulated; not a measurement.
{"formula": "CrPuO3", "space_group": "Pnma", "property": "surface energy and band edges", "of": {"face": "(0 0 1)", "terminations": ["2 O, with O at 0.72 Å beneath it as cut", "2 O, with O at 0.72 Å beneath it as cut"]}, "method": {"name": "r²SCAN on a slab", "program": "dft"}, "notes": ["The slab's two sides end in the same planes, but their atoms may lie differently, so its energy and stress are their means, and any pair of numbers has one for each.", "The slab is bare and stoichiometric. A learned potential (PET-OMat) chose its cut and starting positions, from which r²SCAN relaxed it.", "The values leave out spin–orbit coupling.", "The remaining notes are on the crystal's structure and ground state.", "A partly filled 5f shell has several states in r²SCAN, and a calculation can end in one that is up to 0.1 eV per atom above the lowest, with another gap and another ranking of the magnetic orders.", "r²SCAN puts the filled 5f levels of plutonium too high and the empty ones too low, so the real gap may be much wider than r²SCAN's, as it was by 1.5 to 2 eV in our tests of three dioxides.", "With spin–orbit coupling a gap in r²SCAN is usually too narrow, so it needn't be nearer the real one than the gap without.", "r²SCAN can choose the wrong magnetic order, or give one to a crystal that really has none."], "caution": "Some of these results are doubtful; see the notes after them.", "values": {"mean_surface_energy_J_per_m2": null, "ionisation_energy_eV": null, "electron_affinity_eV": null}, "structure": {"cell": {"a": 5.454, "b": 7.686, "c": 5.44}, "sites": [["Cr", "4a", 0, 0, 0], ["Pu", "4c", 0.0332, 0.25, 0.497], ["O", "4c", 0.4859, 0.25, 0.5702], ["O", "8d", 0.2019, 0.5345, 0.7019]], "relaxed_in": "r²SCAN", "starting_structure": "a calculated one from the Open Quantum Materials Database", "slab": {"atoms": 40, "thickness_A": 10.9, "surface_cell": {"a": 5.45, "b": 7.69, "gamma": 90.0}}}, "ground_state": {"method": "r²SCAN", "program": "dft", "energy_above_hull_meV_per_atom": 0, "magnetic_order": "antiferromagnetic", "kind_of_order_is_decided_in_this_method": false}, "notes_on_the_results": {"notes": ["The slab, or the cell that it's set against, may not have kept the crystal's state of spins and orbitals, since the slab has under a quarter of that cell's gap. So its figures are unreliable, and none is given as a value.", "The cut breaks 14.3 Pu–O (2.37 to 2.72 Å) and 9.5 Cr–O (1.97 to 1.98 Å) bonds per nm², besides 4.8 Pu–O (3.10 Å) contacts, for the two new faces together.", "In r²SCAN+U (U = 1 eV on Cr) the crystal has a gap of 0.36 eV. Here it's relaxed and cut without the U, which our slabs keep only for closed shells, or for magnets with a clear gap. The slab's d or f electrons may still have settled in other orbitals than the crystal's, which isn't checked directly.", "The remaining notes are on the crystal's structure and ground state.", "The ground state's moments on plutonium are the spins alone, without the orbital moments that spin–orbit coupling brings. The real moments on plutonium, and their order, may be quite different, or they may vanish.", "The magnetic order is undecided, since the lowest states are too close to rank with confidence.", "The gap depends on the order: in r²SCAN and on the same k-points, another state, with a net moment of 5.0 μB per formula unit, has a gap that is 0.30 eV narrower.", "In its magnetic order, a distortion shifts atoms by up to 0.02 Å, which is averaged out in the structure that is given."], "on_the_method": {"known_error": "None applies, since it gives no value."}}, "run_times": {"this_property": ["The learned potential PET-OMat, first guess at the structure, which DFT may not use (20 atoms): 9 s on 4 vCPUs (Intel Xeon).", "The learned potential PET-OMat, screening and relaxations of candidate slabs, 5 runs: from 77 s (at most 96 atoms, 1 face) to 3.8 min (at most 200 atoms, 1 face) on 16 vCPUs (Intel Xeon), summing to 11 min.", "r²SCAN relaxation in a fixed cell, 3 runs (spin-polarised, cell with vacuum): from 17 min (60 atoms, 15 k-points, 5 steps) to 46 min (40 atoms, 35 k-points, 7 steps) on 16 vCPUs, summing to 87 min.", "r²SCAN relaxation in a fixed cell (40 atoms, 15 k-points, spin-polarised, cell with vacuum, 15 steps): 90 min on 32 vCPUs (Intel Xeon).", "r²SCAN single point, 7 runs (spin-polarised): from 58 s (20 atoms, 180 k-points) to 54 min (40 atoms, 80 k-points, cell with vacuum) on 16 vCPUs, summing to 1.8 h.", "r²SCAN single point (60 atoms, 36 k-points, spin-polarised, cell with vacuum): 1.8 h on 32 vCPUs (AMD EPYC).", "r²SCAN single point with band energies, 2 runs (spin-polarised): 42 s (20 atoms, 96 k-points, bands at 1 k-point) and 30 min (60 atoms, 24 k-points, bands at 29 k-points, cell with vacuum) on 16 vCPUs.", "r²SCAN single point with band energies (20 atoms, 32 k-points, bands at 1 k-point, spin-polarised): 1.7 min on 4 vCPUs (Intel Xeon).", "HSE06 single point, 3 runs (spin-polarised): from 6.3 min (20 atoms, 32 k-points) to 81 min (40 atoms, 9 k-points, cell with vacuum) on 16 vCPUs, summing to 96 min.", "PBEsol+U single point, 2 runs (20 atoms, 18 k-points, spin-polarised): 57 to 86 s each on 4 vCPUs (Intel Xeon).", "PBEsol+U search for the lowest filling of the orbitals (20 atoms, 18 k-points, spin-polarised, light settings): 6.8 min on 4 vCPUs (Intel Xeon).", "HSE06 single point, with its SCF unconverged (40 atoms, 9 k-points, spin-polarised, cell with vacuum): 16 min on 16 vCPUs (Intel Xeon).", "r²SCAN single point, with its SCF unconverged, 3 runs (spin-polarised, cell with vacuum): from 23 min (60 atoms, 36 k-points) to 5.0 h (120 atoms, 18 k-points) on 16 vCPUs, summing to 10 h.", "r²SCAN single point, with its SCF unconverged, 2 runs (60 atoms, 100 k-points, spin-polarised, cell with vacuum): 68 min to 2.8 h each on 32 vCPUs (Intel Xeon).", "r²SCAN single point, out of memory, 2 runs (spin-polarised, cell with vacuum): 2 s (120 atoms, 18 k-points) and 5 s (60 atoms, 100 k-points) on 32 vCPUs (Intel Xeon).", "r²SCAN relaxation in a fixed cell, with its SCF unconverged (40 atoms, 15 k-points, spin-polarised, cell with vacuum): 12 min on 16 vCPUs (Intel Xeon).", "Together these used 495 vCPU-hours.", "These runs were for 4 cuts of its faces together."]}}